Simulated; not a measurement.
{"formula": "AlCrUO6", "space_group": "P-31c", "property": "effective masses", "method": {"name": "r²SCAN+U without spin–orbit coupling or phonons, as the bare bands' conductivity masses, averaged over each edge's carriers at 300 K", "program": "The DFT code and BoltzTraP2 26.3.1"}, "notes": ["A carrier's mass is the harmonic mean over directions.", "The distance to the next band is the least at one k-point, among the states within 0.1 eV of the edge.", "A density-of-states mass is that of one band with both spins which would hold as many carriers.", "The moments are held in their order, which a real crystal may have lost at 300 K. Another order, even of nearly the same energy, can halve or double a heavy mass.", "Values are capped at 50 mₑ. A heavier mass is only rough, and the interpolation's noise can make it far too light.", "These masses can depend strongly on the U, and with the same U two codes differed by a quarter in one of our tests. Real carriers in such a crystal may hop as small polarons, which are left out.", "In reality an actinide's 5f bands are much changed by spin–orbit coupling and by correlation, which are left out, so the figures for any edge that is made of them are only a rough guide.", "Coordinates of k are in the reciprocal axes of the conventional cell.", "The remaining notes are on the crystal's structure and ground state.", "In our tests on oxides, the gap in r²SCAN with a U missed measured ones by 0.5 eV on average, and was about as often too wide as too narrow.", "With spin–orbit coupling a gap in r²SCAN+U is usually too narrow, so it needn't be nearer the real one than the gap without.", "r²SCAN+U can choose the wrong magnetic order, or give one to a crystal that really has none."], "caution": "Some of these results are doubtful; see the notes after them.", "structure": {"cell": {"a": 4.941, "c": 9.186}, "sites": [["Al", "2c", "1/3", "2/3", 0.25], ["Cr", "2d", "2/3", "1/3", 0.25], ["U", "2b", 0, 0, 0], ["O", "12i", 0.0106, 0.3498, 0.1348]], "relaxed_in": "r²SCAN+U (U = 1 eV on Cr and 1 eV on uranium)", "starting_structure": "a calculated one from the Alexandria database"}, "values": {"electron_mass_mₑ": 50, "electron_masses_by_direction_mₑ": {"in the ab plane": "over 50", "along c": 43}, "electron_density_of_states_mass_mₑ": 23, "effective_density_of_conduction_states_at_300_K_per_cm3": 2.8e+21, "conduction_bottom_at": "M", "distance_to_the_next_conduction_band_of_its_spin_eV": 0.0, "distance_to_the_conduction_bottom_of_the_other_spin_eV": 0.09, "hole_mass_mₑ": 4.9, "hole_masses_by_direction_mₑ": {"in the ab plane": 5.4, "along c": 4.1}, "hole_density_of_states_mass_mₑ": 8.1, "effective_density_of_valence_states_at_300_K_per_cm3": 5.8e+20, "valence_top_at": "near k = (0.58, −0.29, 0.11)", "distance_to_the_next_valence_band_of_its_spin_eV": 0.0, "distance_to_the_valence_top_of_the_other_spin_eV": 0.79}, "ground_state": {"method": "r²SCAN+U", "program": "dft", "energy_above_hull_meV_per_atom": 12, "magnetic_order": "ferromagnetic"}, "notes_on_the_results": {"notes": ["The conduction band comes within 0.02 eV of its bottom at a point near k = (0.58, −0.29, 0.11) too.", "Electrons, whose edge lies at M: 54 mₑ in the ab plane and 43.3 along c, with a harmonic mean of 49.8. Their band comes within 0.02 eV of that edge at a point near k = (0.58, −0.29, 0.11), where the gap counts as direct. Their density-of-states mass, that of one band with both spins which would hold as many carriers as all their valleys do, is 23.2 mₑ. At the edge's own wavevector, the next band of its spin lies 0.05 eV higher. Among the states within 0.1 eV of the edge, that vertical distance falls to zero. The other spin's edge lies about 0.09 eV higher.", "The gap of these bands, 1.24 eV, is well under HSE06's, 2.63, but HSE06 can overstate the gaps of such compounds, so either may be the nearer."], "on_the_method": {"known_error": "We have no test on magnets or on bands as narrow as its electrons' and holes', whose masses depend strongly on the functional and the U, and whose real carriers often hop as small polarons."}}, "run_times": {"this_property": ["r²SCAN+U single point with band energies, 6 runs (18 atoms, 256 k-points, spin-polarised): from 15 s (bands at 44 k-points) to 85 s (bands at 320 k-points) on 16 vCPUs, summing to 4.0 min.", "BoltzTraP2, band interpolation and Boltzmann transport (18 atoms, 16 bands, 283 irreducible k-points): 14 s on 4 vCPUs (AMD EPYC).", "Together these used 66 vCPU-minutes."]}}